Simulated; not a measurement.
{"formula": "Ta4WMo", "space_group": "P4/mmm", "property": "optical response and colour of a metal", "method": {"name": "r²SCAN", "program": "dft", "known_error": "In our tests on 21 metals, its reflectance near 633 nm missed the measured one by 4 percentage points in the median, but by 19 to 28 in copper, TiN and AuAl₂, and in an earlier test by 38 in VN."}, "notes": ["The spectrum is that of independent particles, without local fields or spin–orbit coupling. The free electrons' damping isn't calculated, but taken as 0.1 eV. The transitions between bands are smeared by 0.1 eV, and their lifetimes, which would smooth peaks and dips, are left out.", "A reflectance is a flat surface's at normal incidence, and the colour is that of its mirror reflection in daylight. They and ε are means over polarisations. The film is free-standing and has that mean ε, and the sunlight is AM1.5G. The sphere is far smaller than the wavelength, and a value for a range is a mean over photon energy.", "The lowest plasmon is taken as the first energy at which ε₁ rises through zero with an ε₂ under 2, or under 5 if that zero is sharp. The strongest peak of energy loss can lie far higher. Over 8 eV ε₁ often grazes zero, so the plasmon can be many eV wide, and another zero could have counted. Its energy hasn't been tested against measurement."], "values": {"unscreened_plasma_energy_of_free_electrons_eV": 6.69, "least_unscreened_plasma_energy_over_polarisations_eV": 5.12, "polarisation_of_plasmon_and_onset": "across c", "lowest_plasmon_eV": 23.24, "interband_onset_eV": null, "reflectance_percent": {"450 nm": 50, "550 nm": 52, "633 nm": 53, "650 nm": 53}, "permittivity_at_633_nm": {"ε1": 0.98, "ε2": 21}, "interband_ε2": {"0.5 eV": 56, "0.75 eV": 27, "1 eV": 26, "1.25 eV": 29, "1.5 eV": 20, "2 eV": 20, "3 eV": 20, "5 eV": 17}, "colour_CIELAB": {"L*": 77, "a*": 1, "b*": 1, "C*": 2}, "sunlight_absorbed_by_an_opaque_piece_percent": 37, "daylight_through_a_10_nm_film_percent": 22, "width_of_hyperbolic_range_eV": 0.0, "absorption_of_a_small_sphere_in_water_um2_per_um3": {"400 to 700 nm": 12, "700 to 1350 nm": 5.3}, "mean_interband_ε2_from_800_to_2500_nm": 28}, "structure": {"cell": {"a": 3.237, "c": 9.839}, "sites": [["Ta", "2g", 0, 0, 0.3409], ["Ta", "2h", 0.5, 0.5, 0.1604], ["W", "1a", 0, 0, 0], ["Mo", "1d", 0.5, 0.5, 0.5]], "relaxed_in": "r²SCAN", "starting_structure": "a calculated one from the Alexandria database"}, "ground_state": {"method": "r²SCAN", "program": "dft", "energy_above_hull_meV_per_atom": 3, "magnetic_order": "none"}, "notes_on_the_results": {"notes": ["The free electrons' plasma energy is 6.69 eV (7.4 across c and 5.1 along c). The plasmon is given for light polarised across c, where the crystal conducts best. That polarisation's ε₁ first rises through zero at 1.72 eV, but with an ε₂ of 18 that is too damped to count as a plasmon. The lowest zero that is sharp, or has little loss, is the plasmon at 23.24 eV.", "Up to 8 eV, the mean ε₂ of the transitions between bands has local peaks of 32 at 1.2 eV and 18 at 5.5 eV. For light polarised across c, the ε₂ of the transitions between bands is already over 1 at 0.3 eV, the lowest energy that is looked at, so no onset is given. A clear window, in which it stays under 1 just above the plasmon, is looked for only where the plasmon lies under 5 eV.", "At 633 nm, by axis, ε is 1.8 + 21i across c and −0.56 + 20i along c.", "The absorption of a small sphere of it in water has no strong, clear peak between 0.5 and 5 eV, but rises to 29 μm² per μm³ by 5 eV. The sphere's plasmon needs ε₁ near −3.5 and a small ε₂.", "From 1.73 eV to 2.00 eV, ε₁ is negative for one polarisation and positive for another, and that is the widest of several such stretches. But to count as hyperbolic it has to be larger in size than ε₂ in both, and no such range is 0.05 eV wide. Within that stretch it comes nearest at 1.88 eV, where ε is 2.0 + 21i across c and −1.9 + 20i along c."]}, "run_times": {"this_property": ["r²SCAN single point with independent-particle optics (6 atoms, 588 k-points, 147-point k-mesh for the optics, 104 bands, k·p interpolation between the k-points): 54 s on 4 vCPUs (AMD EPYC)."]}}